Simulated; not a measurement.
{"formula": "Ba4IrO6", "space_group": "R-3c", "property": "surface energy and band edges", "of": {"face": "(1 0 -1 1)", "terminations": ["half a plane of Ba, with 2 O at 0.37 Å beneath it as cut", "half a plane of Ba, with O at 0.80 Å beneath it as cut"]}, "method": {"name": "r²SCAN on a slab", "program": "dft", "known_error": "We haven't tested such a face's values against measurement."}, "notes": ["Those differ slightly, which adds to the error of any difference between the runs, and can by itself fail a check.", "The slab was started in the crystal's magnetic order, and no other was tried at the face.", "The surface stress is rough: in our test on one face of a metal, it went from 0.8 to 1.9 N/m with the mesh and the thickness.", "The moments are sizes, for each element's outermost atoms, however deep those lie. Each is within a sphere whose radius is about 0.4 of its atom's shortest bond, so a change in that bond at the face changes the value by that alone.", "The cut leaves half of one plane on each side, and a face that ends in a whole plane can have very different values.", "The cut breaks 22.9 Ba–O (2.61 to 2.91 Å) and 1.9 Ir–O (2.12 Å) bonds per nm², for the two new faces together.", "The slab's two sides differ, so its energy and stress are their means, and any pair of numbers is in the order of the terminations.", "The slab's atoms weren't shaken in DFT, so any distortion that orders the orbitals at the face may have been missed. In our tests with a U on six faces whose ions have a choice of orbitals, shaking lowered two surface energies, by 12 and 23%.", "The slab is bare and stoichiometric. A learned potential (PET-OMat) chose its cut and starting positions, from which r²SCAN relaxed it, with its middle held. A reconstruction may have been missed.", "The values leave out spin–orbit coupling.", "The remaining notes are on the crystal's structure and ground state.", "The magnetic orders were compared without spin–orbit coupling, which is strong on Ir, and can change which is lowest.", "r²SCAN can choose the wrong magnetic order, or give one to a crystal that really has none."], "caution": "Some of these results are doubtful; see the notes after them.", "values": {"mean_surface_energy_J_per_m2": 1.01, "ionisation_energy_eV": null, "electron_affinity_eV": null, "highest_filled_level_of_the_slab_below_the_vacuum_eV": [3.52, 1.24], "mean_tensile_surface_stress_averaged_over_directions_N_per_m": 0.1, "outer_atoms_move_out_from_slab_middle_A": [{"Ba": -0.27}, {"Ba": -0.4}], "moment_within_spheres_of_topmost_atoms_μB": [{"Ir": 0.7}, {"Ir": 0.0}], "their_moment_within_spheres_in_the_crystal_μB": [{"Ir": 0.46}, {"Ir": 0.46}]}, "structure": {"cell": {"a": 10.257, "c": 12.625}, "sites": [["Ba", "6a", 0, 0, 0.25], ["Ba", "18e", 0.3674, 0, 0.25], ["Ir", "6b", 0, 0, 0], ["O", "36f", 0.0219, 0.1764, 0.4065]], "relaxed_in": "r²SCAN", "starting_structure": "a calculated one from the Materials Project", "slab": {"atoms": 88, "thickness_A": 14.6, "surface_cell": {"a": 10.19, "b": 10.3, "gamma": 90.0}}}, "ground_state": {"method": "r²SCAN", "program": "dft", "energy_above_hull_meV_per_atom": 0, "magnetic_order": "antiferromagnetic"}, "notes_on_the_results": {"notes": ["A thicker slab gave no result, so no band edges are given, and its other values are from one thin slab alone. A run needed more time or memory than it was given.", "Another cut of this face gives 0.93 J/m², as the mean of its two sides.", "Another cut of this face gives 0.99 J/m².", "The remaining notes are on the crystal's structure and ground state.", "A distortion to a lower symmetry strains the crystal by up to 0.7% and shifts atoms by up to 0.04 Å, which is averaged out in the structure that is given.", "The ground state's band edges weren't searched for again with spin–orbit coupling, so its gap with that may be too wide.", "Without a U, the gap in r²SCAN of a compound with moments on an open d shell can be several times too narrow."]}, "run_times": {"this_property": ["The learned potential PET-OMat, first guess at the structure, which DFT may not use (44 atoms): 15 s on 4 vCPUs (AMD EPYC).", "The learned potential PET-OMat, screening and relaxations of candidate slabs, 5 runs: from 8 s (at most 96 atoms) to 6.6 min (at most 200 atoms, 4 faces) on 16 vCPUs, summing to 17 min.", "r²SCAN relaxation in a fixed cell, 4 runs (88 atoms, spin-polarised, cell with vacuum): from 5.8 min (12 k-points, 6 steps) to 11 min (9 k-points, 11 steps) on 16 vCPUs (AMD EPYC), summing to 32 min.", "r²SCAN relaxation in a fixed cell, 2 runs (132 atoms, spin-polarised, cell with vacuum): 6.5 min (12 k-points, 4 steps) and 16 min (6 k-points, 15 steps) on 32 vCPUs (AMD EPYC).", "r²SCAN single point, 17 runs (spin-polarised): from 31 s (44 atoms, 45 k-points) to 15 min (132 atoms, 9 k-points, cell with vacuum) on 16 vCPUs (AMD EPYC), summing to 80 min.", "r²SCAN single point (132 atoms, 36 k-points, spin-polarised, cell with vacuum): 54 min on 32 vCPUs (Intel Xeon).", "r²SCAN single point with band energies, 5 runs (spin-polarised): from 16 s (44 atoms, 12 k-points, bands at 1 k-point) to 15 min (132 atoms, 9 k-points, bands at 14 k-points, cell with vacuum) on 16 vCPUs (AMD EPYC), summing to 44 min.", "HSE06 single point with band energies (44 atoms, 12 k-points, bands at 4 k-points, spin-polarised): 2.7 min on 32 vCPUs (Intel Xeon).", "HSE06 single point, unfinished (88 atoms, 6 k-points, spin-polarised, cell with vacuum): 5.0 h on 32 vCPUs (AMD EPYC).", "r²SCAN relaxation in a fixed cell, 2 runs (132 atoms, 9 k-points, spin-polarised, cell with vacuum): 6.2 h (6 steps) and 7.7 h (7 steps) on 16 vCPUs (AMD EPYC).", "HSE06 single point, out of memory (88 atoms, 4 k-points, spin-polarised, cell with vacuum): 18 s on 32 vCPUs (AMD EPYC).", "HSE06 single point, out of memory (88 atoms, 4 k-points, spin-polarised, cell with vacuum): 15 s on 16 vCPUs (AMD EPYC).", "r²SCAN relaxation in a fixed cell, unfinished (132 atoms, 9 k-points, spin-polarised, cell with vacuum): 11 h on 16 vCPUs (AMD EPYC).", "r²SCAN relaxation in a fixed cell, unfinished (220 atoms, 6 k-points, spin-polarised, cell with vacuum): 11 h on 32 vCPUs (AMD EPYC).", "Together these used 979 vCPU-hours.", "These runs were for 5 cuts of its faces together."]}}